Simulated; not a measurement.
{"formula": "Sc3CoSn", "space_group": "P6_3/mmc", "property": "plasma frequency and Fermi velocity", "method": {"name": "r²SCAN", "program": "The DFT code and BoltzTraP2 26.3.1", "known_error": "In our tests on 28 metals, its plasma frequencies missed the measured ones by 13% in the median and were mostly too high, most of all in the magnets Fe and FeSn, at 1.7 and 2.6 times the measured."}, "notes": ["BoltzTraP2 interpolated the bands from 368 irreducible k-points. The sums over the Fermi surface are at 300 K, without spin–orbit coupling. The plasma frequency is Drude's, unscreened. All electrons are taken to have one mean free path λ, which isn't calculated. Correlations that make electrons heavier are left out.", "These are the figures of the magnetic order that is given, and can change much with that order.", "The remaining notes are on the crystal's structure and ground state.", "r²SCAN puts the magnetic metals Cr, Fe and Co too low in energy beside many of their compounds, so one that has been made can seem unstable, most of all where that element is among its competing phases."], "caution": "The crystal's structure or ground state is in some doubt; see the notes after the results.", "values": {"plasma_frequency_eV": 2.3, "rms_fermi_velocity_1e5_m_per_s": 4.29, "resistivity_times_mean_free_path_1e-16_ohm_m2": 42.1, "lowest_plasma_frequency_eV": 1.81, "highest_plasma_frequency_eV": 3.05, "resistivity_times_mean_free_path_along_best_axis_1e-16_ohm_m2": 25.3, "resistivity_times_mean_free_path_along_worst_axis_1e-16_ohm_m2": 63.1}, "structure": {"cell": {"a": 6.898, "c": 5.07}, "sites": [["Sc", "6h", 0.8257, 0.6514, 0.25], ["Co", "2a", 0, 0, 0], ["Sn", "2c", "1/3", "2/3", 0.25]], "relaxed_in": "r²SCAN", "starting_structure": "a calculated one from the Alexandria database"}, "ground_state": {"method": "r²SCAN", "program": "dft", "energy_above_hull_meV_per_atom": 103, "magnetic_order": "antiferromagnetic"}, "notes_on_the_results": {"notes": ["The plasma frequency is 1.81 eV in the ab plane and 3.05 along c, with a root mean square of 2.30. On their own k-mesh, these sums have 0.23 states per eV and atom at the Fermi level.", "The resistivity times λ is 63.1 × 10⁻¹⁶ Ω m² in the ab plane and 25.3 along c, with a harmonic mean of 42.1.", "The remaining notes are on the crystal's structure and ground state.", "DFT often gives a metal weak moments that the real one lacks, so this one's may not be real."]}, "run_times": {"this_property": ["r²SCAN single point with band energies, 5 runs (10 atoms, 490 k-points, spin-polarised): from 27 s (bands at 146 k-points) to 45 s (bands at 320 k-points) on 16 vCPUs (AMD EPYC), summing to 3.0 min.", "BoltzTraP2, band interpolation and Boltzmann transport, 3 runs (10 atoms, 12 bands): from 5 s (56 irreducible k-points) to 6 s (368 irreducible k-points) on 4 vCPUs (AMD EPYC), summing to 17 s.", "Together these used 48 vCPU-minutes."]}}